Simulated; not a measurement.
{"formula": "SrCa4Zn", "space_group": "P4/mmm", "property": "orbital make-up of the electronic states", "method": {"name": "r²SCAN, with Löwdin's projections of the states", "program": "our DFT code", "known_error": "In our tests on 61 crystals, our DFT code and VASP agreed within 0.05 eV on a centre and 1 point on a share nine times in ten, but another choice of orbitals often changes a share by 10 to 60% of itself, and typically moves a centre by 0.1 eV, or by 0.3 for an early metal's d and 0.7 for a metal's p."}, "notes": ["Our DFT code projects the states on free atoms' orbitals, made orthogonal by Löwdin's method, and our own script averages over energy, so counts and shares are approximate.", "A shell's centre is the mean energy of the middle 80% of its filled states, over all its element's atoms, and its marks are the means around their 10% and 90% points. Its count includes its share of the bonds, so a formally empty shell has one too.", "In our tests against measurement (in arXiv:1505.05245 and arXiv:2007.11150), r²SCAN put the d states of Zn and Cd 1.6 to 3.2 eV too high.", "Energies are from the Fermi level, and states are counted down to −17 eV. A shell may have gaps between its marks, so its centre is a mean and needn't be a level. Weight in a distant band can pull a mark far out, and the centre too.", "Densities of states are of both spins, and are converged to about 5%, except beside narrow peaks and in dips. Those at the Fermi level are averaged over about 0.1 eV, so beside a steep edge they take in its tail.", "The rest of the states lies in shells that aren't named, such as most elements' outer s, or in no orbital, as between the atoms. Most metals' empty p shells aren't projected on, so their neighbours' counts and shares take in part of that weight.", "The empty d shells of Sr and Ca are projected on for the shares, and not for the counts.", "The d shells of Sr and Ca are wide enough to take in part of the neighbours' states, so their weight at the Fermi level can be too high."], "structure": {"cell": {"a": 3.83, "c": 15.676}, "sites": [["Sr", "1a", 0, 0, 0], ["Ca", "2g", 0, 0, 0.3907], ["Ca", "2h", 0.5, 0.5, 0.2037], ["Zn", "1d", 0.5, 0.5, 0.5]], "relaxed_in": "r²SCAN", "starting_structure": "a calculated one from the Alexandria database"}, "values": {"filled_shells": {"Zn 3d": {"electrons_per_atom": 10.0, "centre_eV": -7.16, "lower_mark_eV": -7.2, "upper_mark_eV": -7.1}}, "states_at_the_fermi_level_per_eV_per_atom": 0.64, "mean_states_per_eV_per_atom_in_ranges_from_the_fermi_level": {"−1.5 to 0 eV": 0.72, "−0.3 to 0 eV": 0.71, "0 to 0.3 eV": 0.76, "0 to 1.5 eV": 1.24}, "shares_at_the_fermi_level_percent": {"Ca 3d": 52, "Sr 4d": 12, "the rest": 36}, "states_at_the_fermi_level_per_eV_per_atom_of_its_element": {"Sr 4d": 0.45, "Ca 3d": 0.5, "Zn 3d": 0.006}}, "ground_state": {"method": "r²SCAN", "program": "our DFT code", "energy_above_hull_meV_per_atom": null, "magnetic_order": "antiferromagnetic"}, "notes_on_the_results": {"notes": ["Within 1.5 eV of the Fermi level the density of states, per eV and atom and averaged over about 0.1 eV, is highest (1.61) at +1.20 eV. Within 1.5 eV of the Fermi level it is lowest (0.56) at the lower end of that range.", "The remaining notes are on the crystal's structure and ground state.", "The spin density's absolute value adds up to 2.03 μB per formula unit, and the moments within atomic spheres, without their signs, to 0.08. Before it's relaxed, this state lies 8.7 meV per atom below the one without spin. DFT often gives a metal weak moments that the real one lacks, so this one's may not be real.", "The energy above the hull has no value, since the competing phases weren't searched for spins that no one atom holds, which could lower them too."]}, "run_times": {"this_property": ["Our DFT code, r²SCAN single point with density of states, 2 runs (6 atoms, 243 k-points, 1,445-point k-mesh for the density of states, spin-polarised): 3.1 to 6.0 min each on 4 vCPUs (Intel Xeon).", "Our DFT code, r²SCAN single point with density of states, 2 runs (6 atoms, 243 k-points, 1,445-point k-mesh for the density of states, spin-polarised): 1.7 to 5.0 min each on 16 vCPUs (Intel Xeon).", "Together these used 2.4 vCPU-hours.", "Of these, the runs added for the analysis of the shells (methods run: r²SCAN) used 40 vCPU-minutes.", "Of these, the runs added for the analysis of the Fermi level (methods run: r²SCAN) used 1.7 vCPU-hours.", "A calculation may also rest on runs that weren't added for it."]}}